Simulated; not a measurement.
{"film": "amorphous InGaZnO₄", "defect": "one added O", "series": "Added O atoms in amorphous InGaZnO₄, from site to site", "method": "Plane-wave PAW DFT in our DFT code, at the one k-point (¼, ¼, ¼) and at the film's own fixed lattice. r²SCAN found the structures, with the middle of a smooth cutoff at 330 eV in the searches and then at 540 eV. HSE06, DD-PBE0 and HISS are single points at those structures, at 510 eV. DD-PBE0 has 1/ε∞ = 0.276 of exact exchange, by the film's calculated ε∞, and HISS is a double range-separated hybrid. An even number of electrons was relaxed without spin, and then tested for a lower magnetic state in r²SCAN, but in the hybrids only at a peroxide's saddles with a narrow gap. \"HSE06, relaxed\" is no single point, but has each structure converged again in HSE06. At each charge DFT relaxed starting structures about the site. Where a first round of those gave a form of the wanted sort, with an even number of electrons, a learned potential proposed more. The lowest form of that sort was taken, which needn't be the lowest in the cell. Where hops were searched, it then settled, step by step, into any lower minimum that it reaches with its charge kept, either over less than 0.2 eV or, if that minimum is no hop away, by a way no higher than its lowest hop. The film wasn't annealed about it. At −2 the added O is an oxide ion like the rest, and is taken to be the one that is left over when all O are matched to the perfect film's sites by the least movement. At 0 two O are bonded, as a peroxide. The first starts lay within about 3.5 Å of the chosen O, and were followed wherever they relaxed to. The charge −1, which has one hole within 4.2 Å of the added O, was searched from their forms. A single hole counts as trapped if two atoms have at least 0.45 of its spin in r²SCAN, by Hirshfeld's moments. r²SCAN tends to spread a hole, and to distort the film too little about it. It may find none where a hybrid would, and the hybrids' single points may bind one too weakly. That, or a missed form, would make the correlation energy U too low. So a hole was also relaxed in HSE06 directly, with the metals pushed back from one O near the defect, and the spin set there. It began from r²SCAN's lowest minimum, or from the form with no hole, and r²SCAN's starts may include its result. In \"HSE06, relaxed\", levels and comparisons between sites take the lower of the two forms, unless that hole went over 4.2 Å away. Where it's over 0.1 eV the lower, those comparisons leave out the other methods' values that involve this charge, as a film's means always do. They leave out those values in every method where HSE06's hole didn't stay at the defect, and r²SCAN's lies over 0.2 eV above one that spread or went elsewhere. A formation energy has the Fermi level at the same method's conduction edge, counts O from ½O₂ at rest, and has Kumagai and Oba's correction for a charge's images. A level (q/q′) is the Fermi level at which those charges' lowest forms tie. Unless they say otherwise, levels are counted from the same method's conduction edge in the perfect cell, with its atoms at rest, so a positive one is in the band. The valence edge is that cell's highest filled level, and a level under it means that the holes would rather be in the band. Two charges' forms may lie at different places, and what is calculated from both then includes the energy of that move. The edges are from a 2×2×2 mesh through Γ. Electrons that spread over more than a quarter of the atoms are the band's, and give no value. Atoms' charges and spins, lengths and harmonic wavenumbers are r²SCAN's, the last with all but the defect's own atoms held. A free energy adds the ideal gases, those atoms' modes and an O₂'s spin states, less the chosen O's three modes for each O of the film that those atoms include or replace, and no other change in the film's vibrations or edges. To see whether the glass itself had relaxed, each of r²SCAN's forms was undone and relaxed, which can miss a gain. A form one hop away wasn't, and may include one. It's the end of a hop that was recorded, and others may end lower. In, Ga and Zn count as bonded to O, F or N within 2.65, 2.35 and 2.5 Å, and to Cl within 0.35 more. Two anions are bonded within 2.1 Å, or 2.3 with Cl. A metal's count of O leaves out an added O₂. Its bond to O is broken or made if it passes that length by 0.15 Å on both sides. Coordinates are in Å from the middle of the defect's anions, or from the O that has most of a lone hole, as are a form's distances to the chosen site and to other forms. The film's change leaves out any atom that is added or taken out, with its bonds.", "film's_making": "The film is modelled by 8 cubic, periodic and stoichiometric cells of 168 atoms, with no surface and no hydrogen of their own. A learned potential cooled each from a melt, at 10 K/ps from 1,900 to 700 K, at no pressure. r²SCAN relaxed the cells to zero pressure, though a cube keeps a shear stress of about 1 GPa, and aged them: it put a vacancy (neutral, and +2) or a proton at each O, or a hydride beside each metal atom, relaxed, undid that and relaxed again, and kept any form that was over 0.04 eV lower with no O–O or metal–metal bond. A wider search can still find lower ones. A sputtered or ALD film isn't made so, and its structure may differ.", "known_errors": "At 30 sites of ten such defects in three compositions, r²SCAN's search was repeated with up to twice the starts and other random shakes. Of their 55 forms, 51 kept their energy within 0.05 eV. The other four differed by 0.3 to 0.5 eV (20 to 35% of r²SCAN's mean gap), two each way, so a search can miss a lower form. In cells four times as large, relaxed again in r²SCAN at the lower cutoff and with no new search, 55 formation energies moved by 0.13 eV, and 39 levels by 0.12 (root mean squares; both about 9% of that gap). Those of charged added O, of two holes and of two trapped electrons moved by up to 0.5. At the same structures, 16 r²SCAN levels differed in VASP by 0.04 eV, and 47 formation energies by 0.08 (root mean squares; 3 and 6% of that gap). From each method's conduction edge, 27 two-electron levels of added O, and of N, F or Cl in an O's place, lay on average 0.60 eV higher in r²SCAN than in the RPA with G₀W₀'s edge, and 0.42 higher in HSE06 (20 and 14% of G₀W₀'s gap). DD-PBE0's and HISS's differed from the RPA's by 2 and 4% of it (root mean squares).", "lab_check": "No energy or level of this defect in an amorphous film was compared with a measurement, so those and their trends with composition are unchecked. We found no sound measured energy of a peroxide of In, Ga or Zn. In crystals, the enthalpies of making Li₂O₂, SrO₂ and BaO₂ from their metals' oxides and O₂ were compared with measured ones, at 298 K and with r²SCAN's harmonic modes. HSE06's were too high by 0.29 eV for each added O (a root mean square; 49% of their size), which misses our bar of 0.2 eV, DD-PBE0's by 49%, HISS's by 41% and r²SCAN's by 27%. HSE06's changes between metals were off by 17% of the measured changes, within our bar of 50%. HSE06's gap of amorphous InGaZnO₄ is 21% under measured ones, and DD-PBE0's and HISS's are 8 to 9% over.", "cell": {"atoms": "In24 Ga24 Zn24 O96", "side_Å": 12.93, "film's_density_g/cm³": 5.84}, "site": "cell 1, site 97, an O that was chosen at random, apart from its cell's others", "cell's_gap_eV": {"r²SCAN": 1.29, "HSE06": 2.4, "DD-PBE0": 3.35, "HISS": 3.29, "HSE06, relaxed": 2.44}, "calculated_static_permittivity_in_the_correction": 13.1, "charges": [{"charge": "0", "starting_structures": "54", "it_is": "a peroxide ion", "bonds": ["O–O at 1.476 Å"], "its_anions": [{"atom": "O", "its_metals_(and_how_many_O_each_has)": "Ga at 1.91 Å (5 O), Ga at 2.08 Å (6 O)", "Bader_charge_e": -0.73}, {"atom": "O", "its_metals_(and_how_many_O_each_has)": "Zn at 2.00 Å (4 O), In at 2.17 Å (5 O)", "Bader_charge_e": -0.69}], "from_the_chosen_site_Å": 2.64, "film's_change": {"furthest_move": "Ga by 0.81 Å", "move_over_0.5_Å": "1 Ga and 2 O", "bonds_broken": "2 Ga–O", "bonds_made": "1 Ga–O"}, "atoms_within_3.5_Å_xyz": "O -0.12 -0.70 -0.20; O 0.12 0.70 0.20; Ga -1.86 -0.69 -0.99; Zn 1.11 1.43 -1.37; Ga 1.62 -1.71 -0.73; In -1.42 1.21 1.65; O 1.72 -0.28 -2.14; O -2.68 -0.26 0.75; O 2.75 -0.90 0.56; O 1.02 -3.08 0.37; O -1.51 -0.81 -2.86; O 0.76 -1.37 2.98; O -2.90 0.95 -1.54; O -0.07 2.49 -2.40; O -2.11 -2.60 -0.95", "its_own_atoms'_wavenumbers_cm⁻¹": [900, 559, 488, 293, 265, 198], "formation_energy_eV": {"r²SCAN": 0.87, "HSE06": 1.07, "DD-PBE0": 1.09, "HISS": 1.12, "HSE06, relaxed": 1.06}, "to_add_for_a_free_energy_eV": {"against": "0.2 bar of O₂"}}, {"charge": "−1", "starting_structures": "9, of which 8 trapped their charge on other atoms", "its_anions": [{"atom": "O", "its_metals_(and_how_many_O_each_has)": "In at 2.10 Å (6 O), Zn at 2.11 Å (4 O), In at 2.16 Å (6 O)", "Bader_charge_e": -0.98, "spin": 0.53}], "atoms_with_at_least_0.1_of_the_hole's_spin": [{"atom": "O", "its_metals_(and_how_many_O_each_has)": "In at 2.10 Å (6 O), Zn at 2.11 Å (4 O), In at 2.16 Å (6 O)", "Bader_charge_e": -0.98, "spin": 0.53, "is_the_defect's_own_atom": true}, {"atom": "O", "its_metals_(and_how_many_O_each_has)": "Ga at 1.87 Å (4 O), In at 2.28 Å (6 O), In at 2.29 Å (6 O)", "Bader_charge_e": -1.04, "spin": 0.45, "from_the_first_Å": 2.23, "is_the_defect's_own_atom": false}], "from_the_chosen_site_Å": 4.23, "film's_change": {"furthest_move": "O by 0.89 Å", "move_over_0.5_Å": "1 O"}, "atoms_within_3.5_Å_xyz": "O 0.00 0.00 0.00; In -2.07 -0.38 -0.11; Zn 1.15 1.55 -0.86; In 0.59 0.64 1.98; O -1.33 1.44 1.06; O -1.05 -1.46 -1.95; O 2.14 1.62 0.75; O 2.12 -0.83 1.99; O 1.93 0.46 -2.29; Ga -1.57 2.61 -0.38; O 1.84 -2.29 -0.90; Zn 0.15 -0.20 -3.08; O -0.19 2.71 -1.56; O -0.06 -2.96 1.36; O -2.76 1.38 -1.25; Ga 0.41 -2.70 -1.97; O -2.67 -1.25 1.76; O -0.41 -0.77 3.36", "formation_energy_eV": {"r²SCAN": 0.42, "HSE06": 0.61, "DD-PBE0": 0.2, "HISS": 0.21, "HSE06, relaxed": 0.58}, "of_which_the_images'_correction_in_r²SCAN_eV": 0.11, "the_hole_as_it_relaxed_in_HSE06_directly,_with_that_method's_lengths_and_spins": {"its_anions": [{"atom": "O", "its_metals_(and_how_many_O_each_has)": "Ga at 1.90 Å (4 O), In at 2.25 Å (6 O), In at 2.31 Å (5 O)", "spin": 0.44}], "atoms_with_at_least_0.1_of_the_hole's_spin": [{"atom": "O", "its_metals_(and_how_many_O_each_has)": "Ga at 1.82 Å (4 O), Ga at 1.85 Å (4 O)", "spin": 0.53, "is_the_defect's_own_atom": false}, {"atom": "O", "its_metals_(and_how_many_O_each_has)": "Ga at 1.90 Å (4 O), In at 2.25 Å (6 O), In at 2.31 Å (5 O)", "spin": 0.44, "from_the_first_Å": 2.26, "is_the_defect's_own_atom": true}], "from_the_chosen_site_Å": 4.38, "from_the_other_charges'_forms_Å": {"0": 4.5, "−2": 0.0}, "film's_change": {"furthest_move": "Ga by 1.82 Å", "move_over_0.5_Å": "1 Ga, 5 O, 2 Zn and 1 In", "bonds_broken": "2 In–O, 3 Ga–O and 1 Zn–O", "bonds_made": "1 In–O, 1 Ga–O and 2 Zn–O"}, "formation_energy_eV": {"HSE06, relaxed": 0.64}}}, {"charge": "−2", "starting_structures": "39", "it_is": "an oxide ion", "its_anions": [{"atom": "O", "its_metals_(and_how_many_O_each_has)": "Ga at 1.88 Å (4 O), In at 2.16 Å (6 O), In at 2.17 Å (5 O)", "Bader_charge_e": -1.29}], "from_the_chosen_site_Å": 4.42, "film's_change": {"furthest_move": "Ga by 1.66 Å", "move_over_0.5_Å": "1 Ga, 6 O, 2 Zn and 1 In", "bonds_broken": "2 In–O, 3 Ga–O and 1 Zn–O", "bonds_made": "1 In–O, 1 Ga–O and 3 Zn–O"}, "atoms_within_3.5_Å_xyz": "O 0.00 0.00 0.00; Ga -1.25 -0.11 -1.40; In -0.86 0.49 1.92; In 2.00 0.67 -0.51; O -1.70 1.66 -1.50; O 2.06 -1.01 -1.77; O 1.21 2.65 -0.63; O 1.14 1.03 2.67; Ga -0.20 2.60 -1.76; O -2.77 -1.05 -1.08; O -0.69 -1.54 2.67; O -0.52 -0.68 -3.07; O -2.93 0.41 1.66; O -0.91 2.63 2.04", "its_own_atoms'_wavenumbers_cm⁻¹": [546, 466, 284], "formation_energy_eV": {"r²SCAN": -0.84, "HSE06": -0.97, "DD-PBE0": -1.78, "HISS": -1.82, "HSE06, relaxed": -1.04}, "of_which_the_images'_correction_in_r²SCAN_eV": 0.33, "to_add_for_a_free_energy_eV": {"against": "0.2 bar of O₂"}}], "between_the_charges'_forms_in_r²SCAN_Å": {"0 and −1": 2.4, "0 and −2": 4.6, "−1 and −2": 4.6}, "levels_from_the_conduction_edge_eV": {"(0/−2)": {"r²SCAN": -0.86, "HSE06": -1.02, "DD-PBE0": -1.43, "HISS": -1.47, "HSE06, relaxed": -1.05}, "(0/−1)": {"r²SCAN": -0.45, "HSE06": -0.46, "DD-PBE0": -0.89, "HISS": -0.92, "HSE06, relaxed": -0.48}, "(−1/−2)": {"r²SCAN": -1.26, "HSE06": -1.58, "DD-PBE0": -1.98, "HISS": -2.03, "HSE06, relaxed": -1.62}}, "those_levels_over_the_valence_edge_eV": {"(0/−2)": {"r²SCAN": 0.43, "HSE06": 1.38, "DD-PBE0": 1.91, "HISS": 1.82, "HSE06, relaxed": 1.39}, "(0/−1)": {"r²SCAN": 0.84, "HSE06": 1.94, "DD-PBE0": 2.46, "HISS": 2.38, "HSE06, relaxed": 1.96}, "(−1/−2)": {"r²SCAN": 0.03, "HSE06": 0.82, "DD-PBE0": 1.37, "HISS": 1.26, "HSE06, relaxed": 0.82}}, "correlation_energy_U,_the_second_electron's_level_less_the_first's_eV": {"r²SCAN": -0.81, "HSE06": -1.12, "DD-PBE0": -1.09, "HISS": -1.11, "HSE06, relaxed": -1.14}, "stablest_of_these_charges_at_the_conduction_edge,_before_any_hop": {"r²SCAN": "−2", "HSE06": "−2", "DD-PBE0": "−2", "HISS": "−2", "HSE06, relaxed": "−2"}, "those_methods_agree_on_it": true, "notes": ["At charge −2, the film doesn't go back once the defect is undone, but in r²SCAN stays 0.42 eV over where it began.", "At charge −1, r²SCAN's search also reached a form that is 0.25 eV lower, but isn't counted, as it traps its charge on other atoms."], "note_on_the_runs": "A run of rough relaxations has up to four, with the time of all and the steps of the longest.", "run_times": ["rough r²SCAN relaxations of a search, in our DFT code, 39 runs (168 to 169 atoms): 51 to 1,708 s each on 4 vCPUs (AMD EPYC, Intel Xeon).", "relaxations with a learned potential, and not DFT, 2 runs (169 atoms): 6 to 7 s each on one shared H100.", "r²SCAN relaxation and single point, in our DFT code, 5 runs (168 to 169 atoms): 212 to 494 s each on 8 vCPUs (AMD EPYC, Intel Xeon).", "single points in HSE06, DD-PBE0, HISS, with the search for lower states, in our DFT code, 3 runs (169 atoms): 48 to 121 s each on one H100.", "HSE06 relaxation and single point, in our DFT code, 4 runs (169 atoms): 24 to 58 s each on one H100.", "r²SCAN force constants by finite differences, in our DFT code, 3 runs (168 to 169 atoms): 237 to 1,655 s each on 8 vCPUs (AMD EPYC, Intel Xeon).", "the molecule O₂ in each method, in our DFT code (2 atoms): 231 s on 8 vCPUs (AMD EPYC).", "single points in HSE06, DD-PBE0, HISS, with the search for lower states, in our DFT code (168 atoms): 60 s on one H200.", "HSE06 relaxation and single point, in our DFT code (168 atoms): 20 s on one H200.", "single points in r²SCAN, HSE06, DD-PBE0, HISS, with the search for lower states, in our DFT code (168 atoms): 117 s on one H200.", "single points in HSE06, with the search for lower states, in our DFT code (168 atoms): 53 s on one H200."]}